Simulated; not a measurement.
{"formula": "AuCl", "space_group": "I4_1/amd", "property": "point defect", "of": {"defect": "interstitial Cl"}, "method": {"name": "r²SCAN+rVV10 supercell at one k-point, searched from several starting structures in PBEsol, corrected for its size, and set against HSE06's band edges", "program": "VASP 6.6.1, with our DFT code for the band edges and the permittivity, and pydefect 0.10.1 for the correction"}, "notes": ["Charges from +1 to −1 were calculated, in a supercell of 48 atoms whose images lie 10.9 Å apart. There, at one mean-value k-point, away from Γ, VASP relaxed 13 defect structures with PBEsol, and then, with r²SCAN+rVV10, the best at each charge that the defect held. A relaxation stops, often at its first step in the second functional, once it is predicted to gain under 4 meV more in the first or 8 meV in the second, and that gain is counted. One that runs out of steps may have up to 50 meV left. The size correction (after Kumagai and Oba) uses a static permittivity of 5.6 to 5.7 by axis.", "The band edges are HSE06's, by our DFT code, 2.1 eV apart. Aligned by the mean electrostatic potential, HSE06's valence-band top lies 0.41 eV below r²SCAN+rVV10's, and its conduction-band bottom 0.01 eV below r²SCAN+rVV10's, whose gap is 1.75 eV with the supercell's settings. These values leave out spin–orbit coupling, which narrows the ground state's gap by 0.36 eV. Unless it is said below, a deep level stays put while those edges move, so its depth changes by that edge's shift.", "Each charge's spin was chosen at a k-point that splits degenerate levels, and in PBEsol unless another came close there, so a higher one may be the true one. Only the nearest neighbours are listed, so longer bonds may be left out.", "The remaining notes are on the crystal's structure and ground state.", "In our tests on compounds of Rh, Ir, Pd, Pt or Au with oxygen or a halogen, the gap in r²SCAN+rVV10 was typically 30 to 50% narrower than HSE06's, which may itself be too wide.", "With spin–orbit coupling a gap in r²SCAN+rVV10 is usually too narrow, so it needn't be nearer the real one than the gap without."], "caution": "Some of these results are doubtful; see the notes after them.", "values": {"stable_charges": null, "transition_levels": null, "formation_energy_with_fermi_level_at_valence_band_top_eV": null, "formation_energy_with_fermi_level_in_mid_gap_eV": null}, "structure": {"origin_choice": 2, "cell": {"a": 6.723, "c": 8.588}, "sites": [["Au", "8c", 0, 0, 0], ["Cl", "8e", 0, 0.25, 0.1844]], "relaxed_in": "r²SCAN+rVV10", "starting_structure": "a calculated one from the Materials Project"}, "ground_state": {"method": "r²SCAN+rVV10", "program": "our DFT code", "energy_above_hull_meV_per_atom": 9, "magnetic_order": "none"}, "notes_on_the_results": {"notes": ["The defect's levels aren't settled, since at a charge of 0 and −1 the whole cell rearranged. Started from the same rearrangement, the perfect supercell gains nothing that matters in PBEsol, so the rearrangement is the defect's own, and reaches too far for this cell.", "The study goes on without counting those runs of the defect, so none of the numbers below is settled. As the Fermi level rises through the gap, the defect's charge goes from +1 to 0, then −1. (+1/0) lies 1.09 eV above the valence-band top and 1.05 eV below the conduction-band bottom. (0/−1) lies 1.18 eV above the valence-band top and 0.97 eV below the conduction-band bottom.", "At a charge of −1, it has 4 Au at 2.55 to 2.61 Å, and 4 Au atoms have moved 0.6 to 0.8 Å away from it. At a charge of 0, with one unpaired electron and 58% of the atoms' spin on two Cl and three Au, it has 4 Au at 2.50 to 2.71 Å, and 3 Au atoms have moved 0.7 to 0.8 Å away from it. At a charge of +1, it has 2 Au at 2.39 Å, and 2 Cl atoms have moved 0.8 Å away from it.", "Formation energy, not settled: 2.03 eV with the Fermi level in mid-gap (0.96 eV at the valence-band top and 1.08 eV at the conduction-band bottom), with a chemical potential, counted from the element at 0 K, of −0.63 eV for Cl, in equilibrium with elemental Au and solid AuCl₂ from the Materials Project. By these energies the crystal can't form from Cl₂ at 1000 K and 1 bar (−1.20 eV for Cl), so, of the growths that its competing phases allow, the one that needs the least of that gas is taken, whether or not it is the best. These energies put the crystal 9 meV per atom above its competing phases of other formulas, which is within the functional's error, so it is taken as level with them, which narrows the chemical potentials' range or fixes them.", "At a charge of −1 the defect can capture a hole from the valence-band top, which frees 1.18 eV. Its luminescence isn't settled, since its levels aren't, so these numbers are only for information. The atoms then move, by 4.1 amu^½ Å in mass-weighted distance, and give 0.09 eV to phonons, so the emission peaks at 1.09 eV. Of that relaxation, 0.02 eV is the correction for the cell's size, mostly for the ions' polarisation beyond it. The motion and its forces are only those within the cell. They relax too little within the cell for the phonons' energy to be told from noise, but by a classical estimate the band is 0.16 eV wide at half its height at 300 K. As it came, that energy is 16 meV, for a Huang–Rhys factor of 5.8, which is only for information. The two states' parabolas cross 3.3 eV up, which is the classical barrier to capture without light. Any error in HSE06's gap passes into these energies.", "At a charge of +1, 0 and −1 at least one starting structure didn't settle, or rearranged the whole cell, and is left out. Not every starting structure settled in the search for a distortion that traps a hole at a charge of −1, so a lower state at a charge of 0 may have been missed.", "These further numbers aren't settled. States at a charge of 0 and −1 aren't counted, since the whole cell rearranged. If they are counted, then by r²SCAN+rVV10's own states, at +1, 0 and −1, (+1/0) lies 0.32 eV above the valence-band top, and (0/−1) lies 0.89 eV above the valence-band top. The formation energy in mid-gap is then 1.09 eV, under the conditions of growth that favour the defect most. At a charge of 0 the search for a trapped hole found one that is bound by 1.98 eV, but without the hole that structure relaxes in PBEsol to 0.79 eV below the counted one at −1."], "on_the_method": {"known_error": "This sort of defect wasn't checked systematically, but donors' levels deeper than 0.1 eV were 0.4 eV from measured ones on average, and anion vacancies' 0.6 eV; formation energies were 0.5 eV off for Schottky and Frenkel pairs, nearly all in halides, and a like calculation of neutral oxygen vacancies was 0.8 eV off."}}, "run_times": {"this_property": ["Our DFT code, r²SCAN single point, 2 runs (8 atoms): 6 s (75 k-points) and 8 s (192 k-points) on 4 vCPUs (AMD EPYC).", "Our DFT code, r²SCAN single point with band energies, 2 runs (8 atoms, 75 k-points): 6 s (bands at 3 k-points) and 9 s (bands at 59 k-points) on 4 vCPUs (AMD EPYC).", "Our DFT code, HSE06 single point with band energies (8 atoms, 75 k-points, bands at 1 k-point): 33 s on 16 vCPUs (AMD EPYC).", "Our DFT code, r²SCAN single point with band energies (8 atoms, 5×5×5 k-mesh, bands at 4 k-points): 6 s on 4 vCPUs (AMD EPYC).", "Our DFT code, r²SCAN DFPT Γ-point phonons, permittivity and Born charges with their ground state (8 atoms, 72 k-points, 6×6×6 k-mesh for the density and further k-points of its own for the field's response): 42 s on 16 vCPUs (AMD EPYC).", "pydefect, finite-size charge corrections, 21 runs: 2 to 3 s each on 4 vCPUs, summing to 44 s.", "Its runs, timed or not, include those on the perfect crystal, and any on an element, but not those behind its hull of competing phases."]}}